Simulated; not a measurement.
{"step": "CH2CHCH* → CHCHCH* + H*", "face": "NiSi(010)", "about": "Part of a network of reactions for the thermal atomic layer deposition of NiSi on itself. The slab was cut from the crystal at rev-vdW-DF2's lattice (a = 5.156, b = 3.364, c = 5.600 Å), and is 6.7 Å thick, with its lowest 40% of atoms held and Ni and Si outermost. In rev-vdW-DF2 its surface energy is 16% above that of the lowest face that was tried, (111), at chemical potentials midway between those of the film's equilibria with its two neighbouring solids. In rev-vdW-DF2's tests of this slab with Cl, CO and an adatom, a finer k-mesh than the energies' moved an energy of adsorption by up to 0.01 eV (0.9%), a wider cell (where the site was the same) by 0.05 eV (3.9%), and more held layers by 0.03 eV (2.3%), where the percentages are of those energies' mean size. Large adsorbates in the wide cell also shift the top atoms sideways, by up to 0.5 Å, which those tests don't cover. ", "method": "Plane-wave PAW DFT in our DFT code. rev-vdW-DF2 made the structures and vibrations, from starts that learned potentials proposed, and r²SCAN+rVV10, optB88-vdW and RPBE are single points on those structures. optB88-vdW is close kin to rev-vdW-DF2, so their agreement shows little, and RPBE has no dispersion, so it binds large fragments too weakly. A star marks what is adsorbed. Each fragment is alone in its cell on a clean face, where a film that grows is crowded and rough. Energies are electronic, with no zero-point energy unless they say so. The slab is Ni40Si40, with its lowest 32 atoms held, in a cell of 1.16 nm² by 22.5 Å, with a dipole correction. Its k-mesh is 2×2 shifted for structures and 3×3 shifted for energies, which are extrapolated from a Gaussian smearing of 0.2 eV. Each energy had a search for lower electronic states. rev-vdW-DF2's also tested for a magnet, and the other methods have spin only where it found one. Wavenumbers are with the slab held still, so by the reduced mass the stretch of a bond to one of its atoms is too low, by up to about half where that atom is much the lighter. Reactants and products are each at their lowest found, and apart, from runs that aren't among those timed here. Atoms count as bonded within 1.22 times the sum of their covalent radii plus 0.1 Å, and hollows of different stacking aren't told apart.", "search": "The learned potential PET-MAD began 18 scans and 40 guesses with the bonds half made, and refined the lowest, which it also tried at 24 other places. Another learned potential climbed from 32 copies of the lowest tops. DFT tried 2 of the lowest paths, and a lower one may exist. Moves between sites and conformers are taken to be faster than the step. One calculator jumped between all these structures, which is the likely cause of any warning on its trajectory's energy.", "known_errors": ["Against 15 barriers of small molecules on Ru, Rh, Ir and NiAl, derived from measurements (three are those of functionals that match molecular beams, one of them RPBE), the mean absolute error was 0.41 eV (46% of the mean size) in rev-vdW-DF2, 0.50 (55%) in r²SCAN+rVV10, 0.35 (39%) in optB88-vdW and 0.16 (18%) in RPBE. On average rev-vdW-DF2 put the 7 from the gas 0.56 eV (77%) too low, the 5 splittings on the surface 0.29 eV (31%) too low and the 3 recombinations 0.28 eV (22%) too high. In rev-vdW-DF2, 29 differences between them of over 0.2 eV (0.87 on average) were 58% off, and 86% had the right sign. So rev-vdW-DF2 missed our pass mark (0.2 eV and 25%, with differences under 50% off and 85% right in sign). RPBE met it. Trends between faces are barely tested. No measured case had a halogen, a precursor or a large ligand, or was on Mo or a silicide.", "A random 162 steps were searched again on PET-MAD alone, about three times as hard and from another seed. In rev-vdW-DF2 its top was over 0.1 eV lower (about 14% of a typical barrier) in 24, and that much higher in 11. Only 10 of the lower ones were converged saddles that lead to the products, and those were at most 0.5 eV lower.", "As a test of the program alone, VASP made r²SCAN+rVV10 single points on the same structures for 1099 steps of smaller fragments without spin. Its barriers differed from our DFT code's by a mean 0.004 eV (0.6% of their mean size), and by at most 0.03."], "outcome": "The top is a saddle that was converged on DFT's forces, with a negative curvature along its mode. DFT relaxations from its two sides gave the structures before and after it. Those could stop at 0.05 eV/Å, so either may be a shelf and no true minimum.", "top_above_the_reactants_eV": {"rev-vdW-DF2": 1.03, "r²SCAN+rVV10": 1.09, "optB88-vdW": 1.01, "RPBE": 0.97, "range": "0.12 eV, 12% of their mean size (0.08 eV without RPBE)"}, "reaction_energy_eV": {"rev-vdW-DF2": 0.12, "r²SCAN+rVV10": 0.06, "optB88-vdW": 0.13, "RPBE": 0.14, "range": "0.08 eV, 71% of their mean size (0.07 eV without RPBE)", "signs": "agree"}, "rates": {"about": "By transition-state theory, at kT/h over the highest in free energy of the top and the two sides, with no tunnelling, diffusion or count of equivalent paths. Where two fragments meet, a constant is per site, and is to be multiplied by both coverages. The adsorbate's atoms vibrate harmonically on a rigid slab, with imaginary modes and those under 50 cm⁻¹ raised to that, which understates the entropy of what is loosely bound.", "°C": [200, 300, 400], "forward": {"rev-vdW-DF2_zero_point_change_to_the_top_eV": -0.16, "rev-vdW-DF2_prefactor_over_the_top_at_300_°C_per_s": "2.5e+13", "log10_rate_constant_per_s": {"rev-vdW-DF2": [4.0, 5.7, 6.9], "r²SCAN+rVV10": [3.4, 5.2, 6.5], "optB88-vdW": [4.2, 5.9, 7.1], "RPBE": [4.6, 6.2, 7.4], "range": [1.2, 1.0, 0.9], "range_without_RPBE": [0.8, 0.7, 0.6]}}, "backward": {"rev-vdW-DF2_zero_point_change_to_the_top_eV": -0.06, "rev-vdW-DF2_prefactor_over_the_top_at_300_°C_per_s": "1.7e+13", "log10_rate_constant_per_s": {"rev-vdW-DF2": [4.2, 5.9, 7.0], "r²SCAN+rVV10": [2.9, 4.8, 6.1], "optB88-vdW": [4.5, 6.1, 7.2], "RPBE": [5.1, 6.5, 7.6], "range": [2.2, 1.7, 1.5], "range_without_RPBE": [1.6, 1.3, 1.1]}}}, "in_rev-vdW-DF2": {"apart": {"CH2CHCH*": "C to 1 Ni and 1 Si; C to 1 Si (×2)", "CHCHCH*": "C to 2 Si; C to 1 Ni; C to 1 Ni and 1 Si", "H*": "H to 1 Si"}, "along_the_path": {"before": {"eV_against_the_top_on_the_structures_mesh": -0.86, "parting_C5–H6_Å": 1.1, "bonded": "C to 1 Ni and 1 Si; C to 1 Ni; C to 1 Si"}, "top": {"eV_against_the_top_on_the_structures_mesh": 0.0, "parting_C5–H6_Å": 1.59, "bonded": "C to 1 Ni and 1 Si; C to 1 Si; H to 1 Si"}, "after": {"eV_against_the_top_on_the_structures_mesh": -0.47, "parting_C5–H6_Å": 2.77, "bonded": "C to 1 Ni and 1 Si; C to 1 Si; H to 1 Si"}}, "at_the_top": {"bonds_to_the_slab_Å": {"C1–Si(s)": [1.85], "C1–Ni(s)": [2.22], "C5–Si(s)": [1.89], "H6–Si(s)": [1.66]}, "own_bonds_Å": {"C1–H2": 1.1, "C1–C3": 1.41, "C3–H4": 1.1, "C3–C5": 1.41, "C5–H7": 1.1}, "bader_charge_e": -1.72, "bader_charges_e": {"C1": -0.81, "H2": 0.04, "C3": -0.01, "H4": 0.03, "C5": -0.71, "H6": -0.31, "H7": 0.05}, "work_function_eV": {"clean": 5.01, "with_it": 4.59}, "d_band_centre_of_the_bonded_atoms_when_clean_eV": -1.77, "largest_move_of_a_slab_atom_Å": 0.19, "wavenumbers_cm-1": "1034i 135 205 262 407 442 545 653 672 770 836 902 1031 1135 1206 1287 1302 1434 2985 3003 3022", "structure_Å": "C1 0.00 0.00 1.65; H2 -0.66 -0.57 2.31; C3 0.58 1.14 2.25; H4 0.22 1.37 3.26; C5 1.56 1.99 1.72; H6 0.89 3.37 1.31; H7 2.16 2.53 2.47; Si(s) 0.30 -0.76 -0.01; Ni(s) -1.22 0.95 0.05; Si(s) 2.41 1.83 0.04; Si(s) 0.30 4.30 0.07"}}, "run_times": ["a search for a fragment's poses with the learned potential PET-MAD (87 atoms): 560 s on 16 vCPUs (AMD EPYC).", "a search for a step's saddles with the learned potential PET-MAD (87 atoms): 1,224 s on 16 vCPUs (AMD EPYC).", "rev-vdW-DF2 search for a saddle and its ends in our DFT code, with the learned potential PET-MAD choosing the steps (87 atoms): 1,200 s on 16 vCPUs (Intel Xeon).", "rev-vdW-DF2 relaxation of a slab in our DFT code (80 atoms): 40 s on 16 vCPUs (Intel Xeon).", "rev-vdW-DF2 single point on a slab in our DFT code, with a search for lower electronic states, 3 runs (80 to 87 atoms): 25 to 288 s each on 16 vCPUs (AMD EPYC, Intel Xeon).", "r²SCAN+rVV10 single point on a slab in our DFT code, with a search for lower electronic states, 2 runs (80 to 87 atoms): 150 to 243 s each on 16 vCPUs (AMD EPYC, Intel Xeon).", "optB88-vdW single point on a slab in our DFT code, with a search for lower electronic states, 2 runs (80 to 87 atoms): 41 to 48 s each on 16 vCPUs (AMD EPYC, Intel Xeon).", "RPBE single point on a slab in our DFT code, with a search for lower electronic states, 2 runs (80 to 87 atoms): 28 to 78 s each on 16 vCPUs (AMD EPYC, Intel Xeon).", "searches for saddles and their ends with a learned potential, and not DFT (87 atoms): 24 s on one shared H100.", "rev-vdW-DF2 force constants of an adsorbate by finite differences in our DFT code, 2 runs (87 atoms): 299 to 345 s each on 16 vCPUs (AMD EPYC, Intel Xeon)."]}